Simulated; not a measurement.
{"title": "Co-reactant's ligand exchange, on AlN(10-10), with one NH₂ on each top Al and one H on each top N: first AlMe₂(OiPr) monomer binds at N–H and loses Me as CH₄; and in this step N₂H₄ replaces the grafted group's Me with NHNH₂, releasing CH₄", "sort": "co-reactant's ligand exchange", "process": "Steps of this sort occur in a co-reactant's half-cycle of atomic layer deposition. These molecules and this surface are one of many combinations that were calculated for comparison, and need not be a working process.", "equation": "N–AlMe(OiPr)* + N₂H₄ → N–Al(OiPr)(NHNH₂)* + CH₄", "notation": "A star marks what is bound to the surface. The atoms before a grafted atom count the surface's hydrogens that its ligands have taken, and it may be bonded to more. Me is methyl and OiPr is isopropoxo.", "surface": "AlN(10-10), with one NH₂ on each top Al and one H on each top N, carrying the product of N–H* + AlMe₂(OiPr) → N–AlMe(OiPr)* + CH₄. Its Al atom is bonded to one N and one NH₂ of the face's own", "molecules": ["AlMe₂(OiPr), isopropoxodimethylaluminium (DMAI)", "N₂H₄, hydrazine", "CH₄, methane"], "series": [{"series": "on several surfaces: first AlMe₂(OiPr) monomer binds at X–H and loses Me as CH₄; and in this step N₂H₄ replaces the grafted group's Me with NHNH₂, releasing CH₄", "what_changes": "the surface", "here": "AlN(10-10), with one NH₂ on each top Al and one H on each top N"}, {"series": "on AlN(10-10), with one NH₂ on each top Al and one H on each top N: first a precursor of Al binds at N–H and loses Me as CH₄; and in this step N₂H₄ replaces the grafted group's Me with NHNH₂, releasing CH₄", "what_changes": "the rest of the precursor", "here": "AlMe₂(OiPr) monomer"}, {"series": "on AlN(10-10), with one NH₂ on each top Al and one H on each top N: first AlMe₂(OiPr) monomer binds at N–H and loses Me as CH₄; and in this step HY replaces the grafted group's Me with Y, releasing CH₄", "what_changes": "the molecule HY", "here": "N₂H₄"}], "method": {"slab": "The slab was cut from the bulk crystal, with 4 bilayers and the same ending on its back. That and the lowest 2 bilayers are held. The best arrangements from annealing with the learned potential PET-MAD-S were at most 0.01 eV lower in DFT. The cell has r²SCAN+rVV10's own lattice constants. For this record DFT relaxed all but the 72 held atoms of the slab's 159 (Al₄₉C₄H₄₅N₆₀O), in a periodic cell of 10.56 by 9.95 Å at 118° (0.93 nm²) that is 32.5 Å high.", "dft": "Plane-wave PAW DFT in our DFT code, with a cutoff of 540 eV (around which the plane waves fade out), the Γ point alone, Gaussian smearing of 0.01 eV and a dipole correction. Each gas is one molecule in a box, at the same cutoff. Structures were converged on r²SCAN+rVV10's own forces, to 0.03 eV/Å unless a doubt says otherwise, by our optimiser, in which a learned potential only chooses the next point. Each energy is then a single point with a search for lower electronic states, magnetic ones included. The values in HSE06-D3(BJ), rev-vdW-DF2, RPBE and ωB97M-V are such single points on r²SCAN+rVV10's structures, and not those methods' own minima or saddles. RPBE has no dispersion term, so can put a state that dispersion binds, as it does a large adsorbed molecule, far too high.", "search": "Paths were searched with the potential PET-MAD (PET-MAD-S 1.6, learned from r²SCAN without spin), with D3(BJ) added. From 4 choices of reacting atoms it relaxed 261 poses with the bonds half made, tried to climb from 43 of them to saddles, and drove the bonds from 20 other starts, and found 34 paths, repeats included. The choices were of these sorts: at the grafted Al, with the molecule's hydrogen going straight to the Me; at the grafted Al, with the molecule's proton passed on by an NH₂ bonded to one Al; at the grafted Al, with the molecule's proton passed on by an NH₂ bonded to two Al. A second learned potential made 173 further searches for saddles and relaxed 200 poses of the adsorbed gas. The path that is given began as the second potential's proposal. 6 of the lowest paths were then tried in DFT. The record gives one that runs downhill from the gas if there is one, and otherwise the lowest, preferring those without side reactions. Each saddle has a negative curvature in DFT, and was followed down on both sides. A lower path, or another reaction altogether, may exist. Any barrier between the gas and the path's start wasn't searched for in DFT.", "zero_point_terms": "They are harmonic, from the vibrations of 17 atoms at and around the reacting bonds, with all the others held. Each is for r²SCAN+rVV10's own states, and needn't suit a method whose value is between others.", "warnings": "The optimiser's points go through the program's interface for dynamics, which can warn of a trajectory's energy whenever the search jumps to an unrelated structure. A real change of electronic state at a given structure shows against its single point, and is then listed as a doubt."}, "known_errors": ["This sort of step missed our check against measurements. Against 4 measured apparent activation energies, of silanes with silica's OH and of water with Al–CH₃, with zero-point terms added, r²SCAN+rVV10 was off by 0.27 eV on average (31% of their mean size), and too low in 2. On the same structures the error was 0.26 eV (30%) in HSE06-D3(BJ), 0.28 eV (33%) in rev-vdW-DF2, 0.48 eV (56%) in RPBE. Of 5 differences over 0.3 eV between those cases, r²SCAN+rVV10 had the right sign in 3, and was off by 0.45 eV (55%) on average. One reference was measured in supercritical CO₂, and one is our slope through two measured rates. No barrier of a metal precursor, or on a nitride, was checked. As a rough test of energies, one molecule's ligand exchanges in r²SCAN+rVV10 released this share of a whole cycle's measured heat, which includes the film's condensation: 72% for Al₂O₃.", "In 97 random steps of this kind, searched with one potential, a second search with twice the tries found a path more than 0.1 eV lower, or one with no barrier, in 16, where barriers averaged 0.9 eV. Three slower ones hadn't ended, and neither search can find a mechanism that wasn't among its routes.", "On our structures, mostly of non-metals, VASP's single points repeated 133 of r²SCAN+rVV10's barriers to 0.008 eV on average (1% of their mean size), and 159 reaction energies to 0.012 eV (1%). A finer k-mesh moved such values by under 0.01 eV on average (under 1%), and by 0.17 eV at most.", "Energies are electronic ones, extrapolated to no smearing, with no zero-point, thermal or entropy terms and no spin–orbit coupling. They hold for this slab and coverage, and the slab's size wasn't varied for this case."], "doubts": ["Some of these results are doubtful; see the notes after them."], "reacting_bonds": {"site_and_mechanism": "at the grafted Al, with the molecule's proton passed on by an NH₂ bonded to two Al", "bonds_to_form": ["Al144–N160", "H162–N106", "H107–C145"], "bonds_to_break": ["N160–H162", "N106–H107", "Al144–C145"]}, "outcome": "Two saddles were found on the path.", "values": [{"quantity": "barrier", "definition": "The energy of saddle 1 less that of the path's start. It's the path's largest rise from a minimum to a later saddle.", "eV": {"r²SCAN+rVV10": 1.64, "HSE06-D3(BJ)": 1.73, "rev-vdW-DF2": 1.61, "RPBE": 1.68, "ωB97M-V": 1.84}, "agreement": "The slab's 4 methods with dispersion span 0.23 eV, or 14% of r²SCAN+rVV10's value.", "zero_point_term_to_add_eV": {"r²SCAN+rVV10": -0.13}}, {"quantity": "saddle's energy from the gas", "definition": "The energy of saddle 1 less that of the reactants apart. It's negative where the saddle lies below the gas's level.", "eV": {"r²SCAN+rVV10": 1.06, "HSE06-D3(BJ)": 1.16, "rev-vdW-DF2": 1.09, "RPBE": 1.72, "ωB97M-V": 1.28}, "agreement": "The slab's 4 methods with dispersion agree on the sign, and span 0.22 eV, or 21% of r²SCAN+rVV10's value. RPBE, without dispersion, has the same sign as r²SCAN+rVV10.", "zero_point_term_to_add_eV": {"r²SCAN+rVV10": -0.08}}, {"quantity": "reverse barrier", "definition": "The energy of saddle 1 less that of the path's end. It's the largest such rise on the way back from the path's end.", "eV": {"r²SCAN+rVV10": 1.83, "HSE06-D3(BJ)": 1.84, "rev-vdW-DF2": 1.87, "RPBE": 2.47, "ωB97M-V": 1.96}, "agreement": "The slab's 4 methods with dispersion span 0.13 eV, or 7% of r²SCAN+rVV10's value.", "zero_point_term_to_add_eV": {"r²SCAN+rVV10": -0.11}}, {"quantity": "largest rise", "definition": "Each method's own largest rise from one state to a later one, between the reactants and the products, among the states that it calculated. In r²SCAN+rVV10 it's from the path's start to saddle 1.", "eV": {"r²SCAN+rVV10": 1.64, "HSE06-D3(BJ)": 1.73, "rev-vdW-DF2": 1.61, "RPBE": 1.72, "ωB97M-V": 1.84}, "agreement": "The slab's 4 methods with dispersion span 0.23 eV, or 14% of r²SCAN+rVV10's value.", "zero_point_term_to_add_eV": {"r²SCAN+rVV10": -0.13}}, {"quantity": "adsorption energy", "definition": "The energy of the path's start less that of the reactants apart. It's negative where the gas binds, before it reacts. Only places near the reacting sites were searched.", "eV": {"r²SCAN+rVV10": -0.58, "HSE06-D3(BJ)": -0.57, "rev-vdW-DF2": -0.52, "RPBE": 0.04, "ωB97M-V": -0.56}, "agreement": "The slab's 4 methods with dispersion agree on the sign, and span 0.06 eV, or 10% of r²SCAN+rVV10's value. RPBE, without dispersion, has the opposite sign to r²SCAN+rVV10.", "zero_point_term_to_add_eV": {"r²SCAN+rVV10": 0.05}}, {"quantity": "reaction energy", "definition": "The energy of the products apart less that of the reactants apart. It's negative where the step releases energy. The surface after was relaxed from this path's end, and may not be in its lowest form.", "eV": {"r²SCAN+rVV10": -0.52, "HSE06-D3(BJ)": -0.44, "rev-vdW-DF2": -0.57, "RPBE": -0.91, "ωB97M-V": -0.42}, "agreement": "The slab's 4 methods with dispersion agree on the sign, and span 0.15 eV, or 29% of r²SCAN+rVV10's value. RPBE, without dispersion, has the same sign as r²SCAN+rVV10.", "zero_point_term_to_add_eV": {"r²SCAN+rVV10": -0.02}}, {"quantity": "reaction energy to the lowest product found", "definition": "The same equation's energy, to the lowest product of a separate search over sites and conformers, which a learned potential proposed and DFT relaxed. No path to that product was calculated. This case's series take this value. Its route or site, before it relaxed: at the grafted Al, with the molecule's proton passed on by an NH₂ bonded to one Al. In it N103 is bonded to H162, H104, Al87 and Al144; Al144 is bonded to O152, N160, N93, N106 and N103; N160 is bonded to H163, N161 and Al144; H162 is bonded to N103.", "eV": {"r²SCAN+rVV10": -1.17, "HSE06-D3(BJ)": -1.08, "rev-vdW-DF2": -1.11, "RPBE": -0.95, "ωB97M-V": -1.09}, "agreement": "The slab's 4 methods with dispersion agree on the sign, and span 0.09 eV, or 8% of r²SCAN+rVV10's value. RPBE, without dispersion, has the same sign as r²SCAN+rVV10."}, {"quantity": "reaction energy before anything leaves", "definition": "The energy of the path's end less that of the reactants apart.", "eV": {"r²SCAN+rVV10": -0.76, "HSE06-D3(BJ)": -0.68, "rev-vdW-DF2": -0.78, "RPBE": -0.74, "ωB97M-V": -0.68}, "agreement": "The slab's 4 methods with dispersion agree on the sign, and span 0.10 eV, or 13% of r²SCAN+rVV10's value. RPBE, without dispersion, has the same sign as r²SCAN+rVV10.", "zero_point_term_to_add_eV": {"r²SCAN+rVV10": 0.03}}, {"quantity": "desorption energy of what leaves", "definition": "The energy of the products apart less that of the path's end. It includes the surface's relaxation afterwards, and no barrier to it was searched for.", "eV": {"r²SCAN+rVV10": 0.24, "HSE06-D3(BJ)": 0.25, "rev-vdW-DF2": 0.21, "RPBE": -0.17, "ωB97M-V": 0.26}, "agreement": "The slab's 4 methods with dispersion agree on the sign, and span 0.05 eV, or 21% of r²SCAN+rVV10's value. RPBE, without dispersion, has the opposite sign to r²SCAN+rVV10.", "zero_point_term_to_add_eV": {"r²SCAN+rVV10": -0.05}}], "rate_constants": {"about": "log₁₀ of rates in s⁻¹ over one saddle at one site, by harmonic transition-state theory. Each takes its method's energies, and r²SCAN+rVV10's quantum vibrations of the atoms that the zero-point terms cover, with those under 50 cm⁻¹ raised to that. The spread is that of the methods with dispersion. It isn't the whole error, since tunnelling, other paths, anharmonic motion and the other atoms' entropy are left out. None is given where a barrier is too low for the theory, or from a molecule that the method binds by under 3kT. They haven't been checked against measurements, and aren't rates of growth or etching.", "tables": [{"of": "From the gas over saddle 1. It's for a free site and an ideal gas at 1 Torr, and holds while adsorbed molecules mostly desorb again. None is given where they would mostly fill the site.", "rates": [{"celsius": 100, "log10_per_second": {"r²SCAN+rVV10": -11.7, "HSE06-D3(BJ)": -13.0, "rev-vdW-DF2": -12.0, "RPBE": -20.6, "ωB97M-V": -14.6}, "spread_in_decades": 2.9}, {"celsius": 200, "log10_per_second": {"r²SCAN+rVV10": -8.8, "HSE06-D3(BJ)": -9.8, "rev-vdW-DF2": -9.0, "RPBE": -15.8, "ωB97M-V": -11.1}, "spread_in_decades": 2.3}, {"celsius": 300, "log10_per_second": {"r²SCAN+rVV10": -6.8, "HSE06-D3(BJ)": -7.7, "rev-vdW-DF2": -7.1, "RPBE": -12.6, "ωB97M-V": -8.7}, "spread_in_decades": 1.9}, {"celsius": 400, "log10_per_second": {"r²SCAN+rVV10": -5.4, "HSE06-D3(BJ)": -6.2, "rev-vdW-DF2": -5.6, "RPBE": -10.4, "ωB97M-V": -7.1}, "spread_in_decades": 1.7}]}, {"of": "From the path's start over saddle 1. The molecule can desorb instead, so this doesn't rank gases by how readily they react.", "rates": [{"celsius": 100, "log10_per_second": {"r²SCAN+rVV10": -7.8, "HSE06-D3(BJ)": -9.0, "rev-vdW-DF2": -7.4, "RPBE": null, "ωB97M-V": -10.5}, "spread_in_decades": 3.1}, {"celsius": 200, "log10_per_second": {"r²SCAN+rVV10": -3.5, "HSE06-D3(BJ)": -4.4, "rev-vdW-DF2": -3.1, "RPBE": null, "ωB97M-V": -5.6}, "spread_in_decades": 2.5}, {"celsius": 300, "log10_per_second": {"r²SCAN+rVV10": -0.6, "HSE06-D3(BJ)": -1.4, "rev-vdW-DF2": -0.4, "RPBE": null, "ωB97M-V": -2.3}, "spread_in_decades": 1.9}, {"celsius": 400, "log10_per_second": {"r²SCAN+rVV10": 1.4, "HSE06-D3(BJ)": 0.7, "rev-vdW-DF2": 1.6, "RPBE": null, "ωB97M-V": -0.1}, "spread_in_decades": 1.7}]}, {"of": "Backwards from the path's end over saddle 1. The molecule can desorb instead, so this doesn't rank gases by how readily they react.", "rates": [{"celsius": 100, "log10_per_second": {"r²SCAN+rVV10": -11.3, "HSE06-D3(BJ)": -11.4, "rev-vdW-DF2": -11.8, "RPBE": null, "ωB97M-V": -13.0}, "spread_in_decades": 1.7}, {"celsius": 200, "log10_per_second": {"r²SCAN+rVV10": -6.3, "HSE06-D3(BJ)": -6.5, "rev-vdW-DF2": -6.8, "RPBE": null, "ωB97M-V": -7.7}, "spread_in_decades": 1.4}, {"celsius": 300, "log10_per_second": {"r²SCAN+rVV10": -3.1, "HSE06-D3(BJ)": -3.3, "rev-vdW-DF2": -3.5, "RPBE": null, "ωB97M-V": -4.3}, "spread_in_decades": 1.2}, {"celsius": 400, "log10_per_second": {"r²SCAN+rVV10": -0.9, "HSE06-D3(BJ)": -1.0, "rev-vdW-DF2": null, "RPBE": null, "ωB97M-V": -1.8}}]}]}, "notes": ["Where two minima follow each other on the path, the saddle between them wasn't located. They can differ in conformation or in bonding."], "states": {"about": "All of these are r²SCAN+rVV10's, unless a key names another method. An atom's number is its place in the cell, and a bonded neighbour is any atom within about 1.3 times the sum of the covalent radii, which at a saddle can be a mere contact. Energies count from the surface before the step, with any arriving gas far away. An imaginary wavenumber is from DFT's curvature along a direction that the optimiser's model gave, so its size is a lower limit. Stiff vibrations are the harmonic ones above 1300 cm⁻¹, of the atoms around the reacting bonds alone. A slab's gap and edges are those of the whole thin slab at its k-points, surface states and underside included, so they aren't the material's own. Where a molecule has no bound empty level, its LUMO is a state of its box. The dipole is the whole cell's, and is positive where its positive end is on top.", "in_order": [{"state": "the surface before the step", "is": "a minimum", "lengths_Å": {"H107–C145": 3.02, "N106–H107": 1.02, "Al144–C145": 1.99}, "stiff_vibrations_per_cm": [1463, 1474, 1493, 2988, 3042, 3068, 3321, 3403], "bonded_neighbours_Å": {"N106": "H107 1.02, H108 1.02, Al88 1.88, Al144 1.94", "H107": "N106 1.02", "Al144": "O152 1.77, N93 1.92, N106 1.94, C145 1.99", "C145": "H146 1.09, H147 1.10, H148 1.10, Al144 1.99"}, "bader_charges_e": {"N106": -1.71, "H107": 0.42, "Al144": 2.49, "C145": -0.71}, "gap_eV": {"r²SCAN+rVV10": 4.18, "HSE06-D3(BJ)": 4.95}, "band_edges_from_the_vacuum_eV": {"r²SCAN+rVV10": {"highest_filled": -5.23, "lowest_empty": -1.05}, "HSE06-D3(BJ)": {"highest_filled": -5.88, "lowest_empty": -0.93}}, "dipole_e_Å": 0.02}, {"state": "the arriving gas", "is": "a molecule of N₂H₄", "lengths_Å": {"N160–H162": 1.02}, "stiff_vibrations_per_cm": [1304, 1337, 1673, 1687, 3441, 3454, 3547, 3553], "bonded_neighbours_Å": {"N160": "H163 1.01, H162 1.02, N161 1.43", "H162": "N160 1.02"}, "bader_charges_e": {"N160": -0.69, "H162": 0.33}, "homo_lumo_gap_eV": {"r²SCAN+rVV10": 5.77, "HSE06-D3(BJ)": 6.32}}, {"state": "the path's start", "is": "a minimum", "energy_eV": -0.58, "lengths_Å": {"Al144–N160": 5.49, "H162–N106": 4.4, "H107–C145": 2.77, "N160–H162": 1.03, "N106–H107": 1.02, "Al144–C145": 2.01}, "bonded_neighbours_Å": {"N106": "H108 1.02, H107 1.02, Al88 1.87, Al144 2.08", "H107": "N106 1.02", "Al144": "O152 1.80, N93 1.96, N106 2.08, N103 2.21, C145 2.01", "C145": "H147 1.10, H146 1.10, H148 1.10, Al144 2.01", "N160": "H163 1.02, H162 1.03, N161 1.44", "H162": "N160 1.03"}, "bader_charges_e": {"N106": -1.64, "H107": 0.39, "Al144": 2.5, "C145": -0.65, "N160": -0.74, "H162": 0.41, "sum over the atoms from the gas": 0.0}, "gap_eV": {"r²SCAN+rVV10": 4.03, "HSE06-D3(BJ)": 4.78}, "dipole_e_Å": 0.1, "other_bonds_since_the_reactants": "N103–Al144 formed"}, {"state": "saddle 1", "is": "a saddle", "energy_eV": 1.06, "lengths_Å": {"Al144–N160": 5.12, "H162–N106": 4.18, "H107–C145": 1.39, "N160–H162": 1.02, "N106–H107": 1.38, "Al144–C145": 2.22}, "angles_deg": {"H162–N160–Al144": 135, "C145–Al144–N160": 83, "N160–H162–N106": 40, "H107–N106–H162": 125, "N106–H107–C145": 164, "Al144–C145–H107": 53}, "imaginary_wavenumber_per_cm": 1363, "bonded_neighbours_Å": {"N106": "H108 1.02, Al88 1.85, Al144 1.98", "H107": "C145 1.39, Al144 1.79", "Al144": "O152 1.78, H107 1.79, N93 1.93, N106 1.98, N103 2.04, C145 2.22", "C145": "H146 1.09, H147 1.09, H148 1.10, H107 1.39, Al144 2.22", "N160": "H163 1.02, H162 1.02, N161 1.44", "H162": "N160 1.02"}, "bader_charges_e": {"N106": -1.81, "H107": 0.32, "Al144": 2.53, "C145": -0.54, "N160": -0.74, "H162": 0.4}, "gap_eV": {"r²SCAN+rVV10": 3.96, "HSE06-D3(BJ)": 4.58}, "dipole_e_Å": 0.2, "other_bonds_since_the_reactants": "N103–Al144 formed"}, {"state": "intermediate 1", "is": "a minimum", "energy_eV": -0.16, "lengths_Å": {"Al144–N160": 5.06, "H162–N106": 4.26, "H107–C145": 1.09, "N160–H162": 1.02, "N106–H107": 3.16, "Al144–C145": 3.88}, "other_bonds_since_the_reactants": "N103–Al144 formed"}, {"state": "intermediate 2", "is": "a minimum", "energy_eV": 0.28, "lengths_Å": {"Al144–N160": 2.76, "H162–N106": 2.14, "H107–C145": 1.09, "N160–H162": 1.03, "N106–H107": 6.03, "Al144–C145": 4.5}, "other_bonds_since_the_reactants": "N112–Al144 and Al144–N161 formed, and N93–Al144 parted"}, {"state": "saddle 2", "is": "a saddle", "energy_eV": 0.7, "lengths_Å": {"Al144–N160": 2.71, "H162–N106": 1.24, "H107–C145": 1.09, "N160–H162": 1.39, "N106–H107": 6.24, "Al144–C145": 4.43}, "angles_deg": {"H162–N160–Al144": 54, "C145–Al144–N160": 64, "N160–H162–N106": 150, "H107–N106–H162": 49, "N106–H107–C145": 52, "Al144–C145–H107": 123}, "imaginary_wavenumber_per_cm": 907, "bonded_neighbours_Å": {"N106": "H108 1.02, H162 1.24, Al144 1.83, Al88 1.87", "H107": "C145 1.09", "Al144": "O152 1.70, N106 1.83, N112 1.90, N161 2.00", "C145": "H107 1.09, H146 1.09, H148 1.09, H147 1.09", "N160": "H163 1.02, N161 1.47", "H162": "N106 1.24"}, "bader_charges_e": {"N106": -1.85, "H107": 0.0, "Al144": 2.53, "C145": -0.03, "N160": -0.8, "H162": 0.48}, "gap_eV": {"r²SCAN+rVV10": 3.24, "HSE06-D3(BJ)": 3.66}, "dipole_e_Å": 0.65, "other_bonds_since_the_reactants": "N112–Al144 and Al144–N161 formed, and N93–Al144 parted"}, {"state": "the path's end", "is": "a minimum", "energy_eV": -0.76, "lengths_Å": {"Al144–N160": 1.82, "H162–N106": 1.03, "H107–C145": 1.09, "N160–H162": 3.26, "N106–H107": 3.26, "Al144–C145": 4.42}, "bonded_neighbours_Å": {"N106": "H162 1.03, H108 1.04, Al144 1.88, Al88 1.90", "H107": "C145 1.09", "Al144": "O152 1.72, N160 1.82, N106 1.88, N112 1.92", "C145": "H107 1.09, H148 1.09, H146 1.09, H147 1.09", "N160": "H163 1.01, N161 1.44, Al144 1.82", "H162": "N106 1.03"}, "bader_charges_e": {"N106": -1.73, "H107": 0.02, "Al144": 2.53, "C145": -0.01, "N160": -1.13, "H162": 0.42}, "gap_eV": {"r²SCAN+rVV10": 3.96, "HSE06-D3(BJ)": 4.64}, "dipole_e_Å": 0.16, "other_bonds_since_the_reactants": "N112–Al144 formed, and N93–Al144 parted"}, {"state": "the surface after the step", "is": "a minimum", "lengths_Å": {"Al144–N160": 1.82, "H162–N106": 1.03, "N160–H162": 3.26}, "bonded_neighbours_Å": {"N106": "H162 1.03, H108 1.04, Al144 1.88, Al88 1.90", "Al144": "O152 1.72, N160 1.82, N106 1.88, N112 1.92", "N160": "H163 1.01, N161 1.44, Al144 1.82", "H162": "N106 1.03"}, "bader_charges_e": {"N106": -1.73, "Al144": 2.53, "N160": -1.13, "H162": 0.42}, "gap_eV": {"r²SCAN+rVV10": 3.9, "HSE06-D3(BJ)": 4.59}, "band_edges_from_the_vacuum_eV": {"r²SCAN+rVV10": {"highest_filled": -4.92, "lowest_empty": -1.02}, "HSE06-D3(BJ)": {"highest_filled": -5.53, "lowest_empty": -0.93}}, "dipole_e_Å": 0.15, "other_bonds_since_the_reactants": "N112–Al144 formed, and N93–Al144 parted"}, {"state": "the leaving gas", "is": "a molecule of CH₄", "lengths_Å": {"H107–C145": 1.09}, "bonded_neighbours_Å": {"H107": "C145 1.09", "C145": "H146 1.09, H147 1.09, H107 1.09, H148 1.09"}, "bader_charges_e": {"H107": -0.01, "C145": 0.02}, "homo_lumo_gap_eV": {"r²SCAN+rVV10": 9.74, "HSE06-D3(BJ)": 10.18}}]}, "structures": {"about": "Positions in Å of the reacting groups and the atoms that hold them, with the vacuum along +z. The slab is periodic in its plane, so two bonded atoms may be printed a cell apart. The minima and saddles are r²SCAN+rVV10's.", "the path's start": "Al88 2.97 4.34 17.51; N93 4.38 1.69 17.49; N103 0.65 8.69 19.31; N106 3.30 3.69 19.23; H107 8.27 12.36 19.69; H108 3.85 4.37 19.75; N112 5.85 5.52 19.31; Al144 4.30 1.87 19.44; C145 8.86 9.86 20.75; H146 8.14 9.13 20.36; H147 8.28 10.61 21.30; H148 9.43 9.30 21.50; O152 5.77 2.62 20.15; N160 3.50 7.07 21.00; N161 2.26 6.37 20.78; H162 3.49 7.92 20.42; H163 3.59 7.37 21.97; H164 1.51 6.76 21.35; H165 2.40 5.42 21.09", "saddle 1": "Al88 2.98 4.31 17.59; N93 4.39 1.72 17.44; N103 0.50 8.88 19.36; N106 3.33 3.64 19.28; H107 8.85 11.36 20.12; H108 3.77 4.34 19.87; N112 5.92 5.68 19.33; Al144 4.49 2.03 19.34; C145 8.86 10.20 20.87; H146 8.46 9.28 20.44; H147 8.07 10.63 21.49; H148 9.67 9.93 21.56; O152 5.92 2.72 20.15; N160 3.11 6.76 20.74; N161 1.82 6.17 20.56; H162 3.13 7.69 20.30; H163 3.34 6.88 21.73; H164 1.19 6.41 21.32; H165 1.95 5.16 20.54", "saddle 2": "Al88 2.97 4.32 17.49; N93 4.38 1.67 17.42; N103 0.76 8.30 19.33; N106 3.18 3.98 19.32; H107 5.53 8.65 22.74; H108 2.80 3.05 19.49; N112 5.84 5.56 19.34; Al144 4.75 4.28 20.22; C145 5.90 8.25 21.79; H146 6.65 8.93 21.39; H147 5.07 8.19 21.09; H148 6.36 7.28 21.97; O152 5.63 3.00 20.92; N160 2.70 5.94 20.86; N161 3.84 5.39 21.61; H162 2.62 4.85 20.00; H163 1.99 6.20 21.54; H164 3.54 4.79 22.39; H165 4.39 6.13 22.03", "the path's end": "Al88 2.96 4.34 17.47; N93 4.38 1.67 17.44; N103 0.93 8.22 19.27; N106 3.34 3.80 19.25; H107 8.72 10.56 21.78; H108 3.75 2.87 19.06; N112 5.93 5.51 19.31; Al144 4.53 4.74 20.37; C145 8.62 9.58 21.32; H146 8.91 9.64 20.27; H147 7.59 9.23 21.40; H148 9.27 8.88 21.82; O152 5.19 3.53 21.41; N160 3.76 6.32 20.86; N161 4.67 7.41 21.08; H162 2.42 3.60 19.66; H163 2.85 6.50 21.25; H164 4.78 7.61 22.07; H165 4.31 8.25 20.62"}, "notes_on_the_results": {"doubts": ["Intermediate 2 lies 0.44 eV above intermediate 1. No path up to it was converged, so a higher saddle may lie there.", "Another proposed path, which might be lower, came to nothing in DFT. It reacted in another way first."]}, "run_times": ["search for the lowest product with the learned potential PET-MAD and D3(BJ), 2 runs (164 to 165 atoms): 612 to 759 s each on 16 vCPUs (AMD EPYC, Intel Xeon).", "first guesses at the step's saddles with the learned potential PET-MAD and D3(BJ), 2 runs (164 to 165 atoms): 749 to 1,037 s each on 16 vCPUs (AMD EPYC).", "relaxations with a learned potential, and not DFT, 3 runs (159 to 165 atoms): 49 to 50 s each on one shared H100.", "checks of the proposed structures with the learned potential PET-MAD and D3(BJ), 3 runs (164 to 165 atoms): 36 to 669 s each on 8 vCPUs (AMD EPYC).", "r²SCAN+rVV10 relaxation in our DFT code, with the learned potential PET-MAD choosing the steps, 17 runs (144 to 165 atoms): 33 to 414 s each on 16 vCPUs (AMD EPYC, Intel Xeon).", "r²SCAN+rVV10 single point in our DFT code, with a search for lower electronic states, 23 runs (144 to 165 atoms): 33 to 184 s each on 16 vCPUs (AMD EPYC, Intel Xeon).", "r²SCAN+rVV10 relaxation of a molecule in our DFT code, with the learned potential PET-MAD choosing the steps, 4 runs (5 to 20 atoms): 19 to 46 s each on 8 vCPUs (AMD EPYC, Intel Xeon).", "r²SCAN+rVV10 single point of a molecule in our DFT code, with a search for lower electronic states, 4 runs (5 to 20 atoms): 15 to 35 s each on 8 vCPUs (AMD EPYC, Intel Xeon).", "relaxations with the learned potential PET-MAD and D3(BJ), 2 runs (159 to 160 atoms): 161 to 281 s each on 16 vCPUs (AMD EPYC).", "search for the step's paths with the learned potential PET-MAD and D3(BJ) (165 atoms): 19,927 s on 16 vCPUs (AMD EPYC).", "searches for saddles and their ends with a learned potential, and not DFT, 3 runs (165 atoms): 46 to 820 s each on one shared H100.", "turning groups about their bonds, with no energies: 3 s on 4 vCPUs (Intel Xeon).", "r²SCAN+rVV10 search for saddles and their ends in our DFT code, with the learned potential PET-MAD choosing the steps, 6 runs (165 atoms): 1,039 to 8,616 s each on 16 vCPUs (AMD EPYC, Intel Xeon).", "rev-vdW-DF2 single point in our DFT code, with a search for lower electronic states, 2 runs (159 to 160 atoms): 50 to 54 s each on 16 vCPUs (AMD EPYC, Intel Xeon 6975P-C).", "RPBE single point in our DFT code, with a search for lower electronic states, 2 runs (159 to 160 atoms): 25 to 85 s each on 16 vCPUs (AMD EPYC, Intel Xeon).", "HSE06-D3(BJ) single point in our DFT code, with a search for lower electronic states (160 atoms): 18 s on one H100.", "ωB97M-V single point in our DFT code, with a search for lower electronic states (160 atoms): 30 s on one H100.", "rev-vdW-DF2 single point of a molecule in our DFT code, with a search for lower electronic states, 2 runs (5 to 6 atoms): 15 to 17 s each on 8 vCPUs (AMD EPYC, Intel Xeon).", "RPBE single point of a molecule in our DFT code, with a search for lower electronic states, 2 runs (5 to 6 atoms): 8 to 12 s each on 8 vCPUs (AMD EPYC, Intel Xeon).", "HSE06-D3(BJ) single point of a molecule in our DFT code, with a search for lower electronic states, 2 runs (5 to 6 atoms): 15 to 21 s each on 8 vCPUs (AMD EPYC, Intel Xeon).", "ωB97M-V single point of a molecule in our DFT code, with a search for lower electronic states, 2 runs (5 to 6 atoms): 47 to 62 s each on 8 vCPUs (AMD EPYC, Intel Xeon).", "HSE06-D3(BJ) single point in our DFT code, with a search for lower electronic states (159 atoms): 13 s on one H200.", "ωB97M-V single point in our DFT code, with a search for lower electronic states (159 atoms): 32 s on one H200.", "rev-vdW-DF2 single points on 5 structures in our DFT code, with a search for lower electronic states (165 atoms): 373 s on 16 vCPUs (Intel Xeon).", "RPBE single points on 5 structures in our DFT code, with a search for lower electronic states (165 atoms): 361 s on 16 vCPUs (Intel Xeon).", "HSE06-D3(BJ) single points on 5 structures in our DFT code, with a search for lower electronic states (165 atoms): 81 s on one H100.", "ωB97M-V single points on 5 structures in our DFT code, with a search for lower electronic states (165 atoms): 128 s on one H100.", "r²SCAN+rVV10 force constants by finite differences in our DFT code, 6 runs (159 to 165 atoms): 459 to 1,465 s each on 16 vCPUs (AMD EPYC, Intel Xeon).", "r²SCAN+rVV10 force constants by finite differences in our DFT code, 2 runs (5 to 6 atoms): 87 to 100 s each on 8 vCPUs (AMD EPYC, Intel Xeon)."]}